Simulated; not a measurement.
{"title": "Si (second layer) + Ge (top layer) → Si (top layer) + Ge (second layer), on Ge(001)-2×1", "sort": "direct exchange between the top two layers", "process": "epitaxy on Ge from the vapour, or its doping, pretreatment or contamination", "equation": "Si (second layer) + Ge (top layer) → Si (top layer) + Ge (second layer)", "surface": "Ge(001)-2×1: rows of dimers, eight to a cell. It is clean.", "series": [{"series": "direct exchange between the top two layers, as the dopant changes (crystal: Ge; face: (001)-2×1; cover: none)", "what_changes": "the dopant", "here": "Si"}, {"series": "direct exchange between the top two layers, as the cover changes (dopant: Si; crystal: Ge; face: (001)-2×1)", "what_changes": "the cover", "here": "none"}], "method": {"slab": "The slab has 7 atomic layers, and was built at the bulk's r²SCAN+rVV10 lattice constants. Its lowest two layers are held, as is the underside's ending of H. The top's reconstruction and cover were chosen, and weren't tested against others. For this record DFT relaxed all but the 64 held atoms of the slab's 144 (Ge₁₁₁SiH₃₂), in a periodic cell of 16.00 by 16.00 Å at 90° (2.56 nm²) that is 22.5 Å high.", "dft": "Plane-wave PAW DFT in our DFT code, with a cutoff of 510 eV (around which the plane waves fade out), the single k-point (0.25, 0.25), Gaussian smearing of 0.02 eV and a dipole correction. Structures were converged on r²SCAN+rVV10's own forces, to 0.03 eV/Å unless a doubt says otherwise, by our optimiser, in which a learned potential only chooses the next point. Each energy is then a single point with a search for lower electronic states, magnetic ones included. The values in HSE06-D3(BJ), rev-vdW-DF2 and RPBE are such single points on r²SCAN+rVV10's structures, and not those methods' own minima or saddles. RPBE has no dispersion term, so can put a state that dispersion binds, as it does a large adsorbed molecule, far too high.", "search": "Paths were searched with the potential PET-MAD (PET-MAD-S 1.6, learned from r²SCAN without spin), with D3(BJ) added. It relaxed 32 chains of images to 2 given ends, and found 32 paths, repeats included. 4 of the lowest paths were then tried in DFT. The record gives one that runs downhill from the gas if there is one, and otherwise the lowest, preferring those without side reactions. Each saddle has a negative curvature in DFT, and was followed down on both sides. A lower path, or another reaction altogether, may exist.", "zero_point_terms": "They are harmonic, from the vibrations of 7 atoms at and around the reacting bonds, with all the others held. Each is for r²SCAN+rVV10's own states, and needn't suit a method whose value is between others.", "warnings": "The optimiser's points go through the program's interface for dynamics, which can warn of a trajectory's energy whenever the search jumps to an unrelated structure. A real change of electronic state at a given structure shows against its single point, and is then listed as a doubt."}, "known_errors": ["This sort of step hasn't been checked against measurements. Where 17 of our saddles' energies from the gas were set against experiments, mostly for small molecules on silicon and metals, r²SCAN+rVV10 was off by 0.38 eV on average (70% of their mean size), and too low in 16. On the same structures the error was 0.30 eV (55%) in rev-vdW-DF2, 0.28 eV (51%) in RPBE.", "In 94 random steps of this kind, a second search with two to four times the tries found a path more than 0.1 eV lower, or one with no barrier, in 6, where barriers averaged 1.0 eV. Six slower ones hadn't ended, and neither search can find a mechanism that wasn't among its routes.", "On our structures, mostly of non-metals, VASP's single points repeated 133 of r²SCAN+rVV10's barriers to 0.008 eV on average (1% of their mean size), and 159 reaction energies to 0.012 eV (1%). A finer k-mesh moved such values by under 0.01 eV on average (under 1%), and by 0.17 eV at most.", "Energies are electronic ones, extrapolated to no smearing, with no zero-point, thermal or entropy terms and no spin–orbit coupling. They hold for this slab and coverage, and the slab's size wasn't varied for this case."], "reacting_bonds": {"site_and_mechanism": "the two bonded atoms swap places directly, with no adatom or vacancy to help"}, "outcome": "4 saddles were found on the path.", "values": [{"quantity": "barrier", "definition": "The energy of saddle 2 less that of the surface before the step. It's the path's largest rise from a minimum to a later saddle.", "eV": {"r²SCAN+rVV10": 1.82, "HSE06-D3(BJ)": 1.86, "rev-vdW-DF2": 1.41, "RPBE": 1.42}, "agreement": "The slab's 3 methods with dispersion span 0.45 eV, or 25% of r²SCAN+rVV10's value.", "zero_point_term_to_add_eV": {"r²SCAN+rVV10": -0.04}}, {"quantity": "reverse barrier", "definition": "The energy of saddle 2 less that of the path's end. It's the largest such rise on the way back from the path's end.", "eV": {"r²SCAN+rVV10": 1.51, "HSE06-D3(BJ)": 1.56, "rev-vdW-DF2": 1.07, "RPBE": 1.07}, "agreement": "The slab's 3 methods with dispersion span 0.49 eV, or 32% of r²SCAN+rVV10's value.", "zero_point_term_to_add_eV": {"r²SCAN+rVV10": -0.03}}, {"quantity": "reaction energy", "definition": "The energy of the path's end less that of the surface before the step. It's negative where the step releases energy. The product is the minimum in which this path ends, and may not be the lowest.", "eV": {"r²SCAN+rVV10": 0.31, "HSE06-D3(BJ)": 0.3, "rev-vdW-DF2": 0.33, "RPBE": 0.35}, "agreement": "The slab's 3 methods with dispersion agree on the sign, and span 0.03 eV, or 10% of r²SCAN+rVV10's value. RPBE, without dispersion, has the same sign as r²SCAN+rVV10.", "zero_point_term_to_add_eV": {"r²SCAN+rVV10": 0.0}}, {"quantity": "reaction energy to the lowest product found", "definition": "The same equation's energy, to the lowest product of a separate search over sites and conformers, which was built by rule and relaxed by DFT. No path to that product was calculated. This case's series take this value. In it Si23 is bonded to Ge27, Ge11 and Ge12; Ge11 is bonded to Si23, Ge38, Ge39 and Ge7.", "eV": {"r²SCAN+rVV10": 0.18, "HSE06-D3(BJ)": 0.17, "rev-vdW-DF2": 0.19, "RPBE": 0.21}, "agreement": "The slab's 3 methods with dispersion agree on the sign, and span 0.02 eV, or 11% of r²SCAN+rVV10's value. RPBE, without dispersion, has the same sign as r²SCAN+rVV10."}], "rate_constants": {"about": "log₁₀ of rates in s⁻¹ over one saddle at one site, by harmonic transition-state theory. Each takes its method's energies, and r²SCAN+rVV10's quantum vibrations of the atoms that the zero-point terms cover, with those under 50 cm⁻¹ raised to that. The spread is that of the methods with dispersion. It isn't the whole error, since tunnelling, other paths, anharmonic motion and the other atoms' entropy are left out. None is given where a barrier is too low for the theory, or from a molecule that the method binds by under 3kT. They haven't been checked against measurements, and aren't rates of growth or etching.", "tables": [{"of": "From the surface before the step over saddle 2.", "rates": [{"celsius": 300, "log10_per_second": {"r²SCAN+rVV10": -2.3, "HSE06-D3(BJ)": -2.6, "rev-vdW-DF2": 1.4, "RPBE": 1.2}, "spread_in_decades": 4.0}, {"celsius": 400, "log10_per_second": {"r²SCAN+rVV10": 0.1, "HSE06-D3(BJ)": -0.2, "rev-vdW-DF2": 3.2, "RPBE": 3.1}, "spread_in_decades": 3.4}, {"celsius": 500, "log10_per_second": {"r²SCAN+rVV10": 1.9, "HSE06-D3(BJ)": 1.6, "rev-vdW-DF2": 4.6, "RPBE": 4.4}, "spread_in_decades": 3.0}]}, {"of": "Backwards from the path's end over saddle 2.", "rates": [{"celsius": 300, "log10_per_second": {"r²SCAN+rVV10": 0.4, "HSE06-D3(BJ)": 0.0, "rev-vdW-DF2": 4.3, "RPBE": 4.3}, "spread_in_decades": 4.3}, {"celsius": 400, "log10_per_second": {"r²SCAN+rVV10": 2.4, "HSE06-D3(BJ)": 2.0, "rev-vdW-DF2": 5.7, "RPBE": 5.7}, "spread_in_decades": 3.7}, {"celsius": 500, "log10_per_second": {"r²SCAN+rVV10": 3.9, "HSE06-D3(BJ)": 3.6, "rev-vdW-DF2": 6.7, "RPBE": 6.8}, "spread_in_decades": 3.1}]}]}, "states": {"about": "All of these are r²SCAN+rVV10's, unless a key names another method. An atom's number is its place in the cell, and a bonded neighbour is any atom within about 1.3 times the sum of the covalent radii, which at a saddle can be a mere contact. Energies count from the surface before the step, with any arriving gas far away. An imaginary wavenumber is from DFT's curvature along a direction that the optimiser's model gave, so its size is a lower limit. Bader's charges are left out where their basins were doubtful, and on a slab with covalent bonds between like atoms, where their signs can mislead. Löwdin's are on another scale, and are too positive by the electrons that their orbitals miss, as their mean shows. Atoms' moments are Hirshfeld's. A slab's gap and edges are those of the whole thin slab at its k-points, surface states and underside included, so they aren't the material's own. Those points omit Γ, so they can overstate even the slab's gap, and serve only to compare states. The dipole is the whole cell's, and is positive where its positive end is on top.", "in_order": [{"state": "the surface before the step", "is": "a minimum", "energy_eV": 0.0, "bonded_neighbours_Å": {"Si23": "Ge11 2.40, Ge39 2.43, Ge38 2.44, Ge7 2.47", "Ge7": "Si23 2.47, Ge8 2.53, Ge19 2.53"}, "loewdin_charges_e": {"Si23": 0.1, "Ge7": -0.12, "mean of all atoms": 0.03}, "gap_eV": {"r²SCAN+rVV10": 0.71, "HSE06-D3(BJ)": 1.06}, "band_edges_from_the_vacuum_eV": {"r²SCAN+rVV10": {"highest_filled": -5.14, "lowest_empty": -4.43}, "HSE06-D3(BJ)": {"highest_filled": -5.23, "lowest_empty": -4.17}}, "dipole_e_Å": -0.1}, {"state": "the path's start", "is": "a minimum", "energy_eV": 0.0}, {"state": "saddle 1", "is": "a saddle", "energy_eV": 1.66, "imaginary_wavenumber_per_cm": 80, "bonded_neighbours_Å": {"Si23": "Ge7 2.38, Ge39 2.40, Ge38 2.42, Ge11 2.71", "Ge7": "Si23 2.38, Ge8 2.65, Ge11 2.68"}, "loewdin_charges_e": {"Si23": 0.17, "Ge7": 0.03, "mean of all atoms": 0.03}, "gap_eV": {"r²SCAN+rVV10": 0.43, "HSE06-D3(BJ)": 0.66}, "dipole_e_Å": -0.1, "other_bonds_since_the_reactants": "Ge7–Ge11 formed, and Ge7–Ge19 parted"}, {"state": "intermediate 1", "is": "a minimum", "energy_eV": 1.37, "other_bonds_since_the_reactants": "Ge7–Ge11 and Ge19–Si23 formed, and Ge7–Ge19 and Ge11–Si23 parted"}, {"state": "saddle 2", "is": "a saddle", "energy_eV": 1.82, "imaginary_wavenumber_per_cm": 57, "bonded_neighbours_Å": {"Si23": "Ge7 2.38, Ge39 2.44, Ge38 2.55, Ge19 2.60", "Ge7": "Si23 2.38, Ge11 2.46"}, "loewdin_charges_e": {"Si23": 0.13, "Ge7": 0.09, "mean of all atoms": 0.03}, "gap_eV": {"r²SCAN+rVV10": 0.47, "HSE06-D3(BJ)": 0.76}, "dipole_e_Å": -0.07, "other_bonds_since_the_reactants": "Ge7–Ge11 and Ge19–Si23 formed, and Ge7–Ge8, Ge7–Ge19 and Ge11–Si23 parted"}, {"state": "intermediate 2", "is": "a minimum", "energy_eV": 1.13, "other_bonds_since_the_reactants": "Ge7–Ge11, Ge7–Ge38, Ge8–Si23 and Ge19–Si23 formed, and Ge7–Ge8, Ge7–Ge19, Ge11–Si23 and Si23–Ge38 parted"}, {"state": "saddle 3", "is": "a saddle", "energy_eV": 1.25, "imaginary_wavenumber_per_cm": 141, "bonded_neighbours_Å": {"Si23": "Ge8 2.37, Ge7 2.40, Ge19 2.43, Ge39 2.58", "Ge7": "Si23 2.40, Ge11 2.44, Ge38 2.54"}, "loewdin_charges_e": {"Si23": 0.15, "Ge7": -0.09, "mean of all atoms": 0.03}, "moments_muB": {"cell": 0.0, "Ge8": 0.19, "Ge7": -0.12}, "gap_eV": {"r²SCAN+rVV10": 0.27, "HSE06-D3(BJ)": 0.49}, "dipole_e_Å": -0.12, "other_bonds_since_the_reactants": "Ge7–Ge11, Ge7–Ge38, Ge8–Si23 and Ge19–Si23 formed, and Ge7–Ge8, Ge7–Ge19, Ge11–Si23 and Si23–Ge38 parted"}, {"state": "intermediate 3", "is": "a minimum", "energy_eV": 0.36, "other_bonds_since_the_reactants": "Ge7–Ge11, Ge7–Ge38, Ge7–Ge39, Ge8–Si23 and Ge19–Si23 formed, and Ge7–Ge8, Ge7–Ge19, Ge11–Si23, Si23–Ge38 and Si23–Ge39 parted"}, {"state": "saddle 4", "is": "a saddle", "energy_eV": 0.49, "imaginary_wavenumber_per_cm": 95, "bonded_neighbours_Å": {"Si23": "Ge8 2.34, Ge19 2.38, Ge7 2.38", "Ge7": "Si23 2.38, Ge11 2.44, Ge38 2.48, Ge39 2.51"}, "loewdin_charges_e": {"Si23": 0.12, "Ge7": -0.03, "mean of all atoms": 0.03}, "moments_muB": {"cell": 0.0, "Si23": -0.37, "Ge8": 0.34}, "gap_eV": {"r²SCAN+rVV10": 0.46, "HSE06-D3(BJ)": 0.76}, "dipole_e_Å": -0.11, "other_bonds_since_the_reactants": "Ge7–Ge11, Ge7–Ge38, Ge7–Ge39, Ge8–Si23 and Ge19–Si23 formed, and Ge7–Ge8, Ge7–Ge19, Ge11–Si23, Si23–Ge38 and Si23–Ge39 parted"}, {"state": "the path's end", "is": "a minimum", "energy_eV": 0.31, "bonded_neighbours_Å": {"Si23": "Ge8 2.41, Ge19 2.44, Ge7 2.44", "Ge7": "Si23 2.44, Ge11 2.45, Ge38 2.48, Ge39 2.49"}, "loewdin_charges_e": {"Si23": -0.06, "Ge7": 0.0, "mean of all atoms": 0.03}, "gap_eV": {"r²SCAN+rVV10": 0.69, "HSE06-D3(BJ)": 1.05}, "dipole_e_Å": -0.13, "other_bonds_since_the_reactants": "Ge7–Ge11, Ge7–Ge38, Ge7–Ge39, Ge8–Si23 and Ge19–Si23 formed, and Ge7–Ge8, Ge7–Ge19, Ge11–Si23, Si23–Ge38 and Si23–Ge39 parted"}]}, "structures": {"about": "Positions in Å of the reacting groups and the atoms that hold them, with the vacuum along +z. The slab is periodic in its plane, so two bonded atoms may be printed a cell apart. The minima and saddles are r²SCAN+rVV10's.", "the path's start": "Ge7 8.60 4.06 15.69; Ge8 11.00 4.02 14.91; Ge11 8.97 7.98 14.88; Ge19 8.08 2.15 14.12; Si23 8.12 5.88 14.08; Ge38 6.04 6.00 12.81; Ge39 9.99 5.99 12.53", "saddle 1": "Ge7 8.77 5.33 16.21; Ge8 10.94 4.29 15.08; Ge11 9.18 7.79 15.21; Ge19 8.01 2.27 14.17; Si23 8.07 5.66 13.96; Ge38 5.98 5.96 12.78; Ge39 9.98 5.95 12.54", "saddle 2": "Ge7 7.30 6.30 15.90; Ge8 10.87 4.14 15.18; Ge11 8.92 7.99 15.13; Ge19 8.00 2.47 13.95; Si23 8.16 5.07 14.05; Ge38 6.07 5.92 12.84; Ge39 9.99 5.84 12.64", "saddle 3": "Ge7 7.39 6.24 14.98; Ge8 11.19 4.14 15.09; Ge11 9.00 8.07 14.91; Ge19 8.06 2.23 14.00; Si23 8.91 4.45 14.49; Ge38 6.00 6.08 12.87; Ge39 10.14 5.75 12.63", "saddle 4": "Ge7 8.08 5.99 14.10; Ge8 11.32 4.00 15.27; Ge11 9.05 8.05 14.97; Ge19 8.08 2.01 14.10; Si23 8.99 4.00 15.02; Ge38 5.98 6.00 12.78; Ge39 10.04 6.03 12.53", "the path's end": "Ge7 8.10 5.87 14.12; Ge8 10.98 4.00 14.87; Ge11 8.99 8.00 14.94; Ge19 8.10 2.13 14.12; Si23 8.68 4.00 15.58; Ge38 6.00 6.00 12.79; Ge39 10.01 6.02 12.52"}, "run_times": ["r²SCAN+rVV10 relaxation in our DFT code, with the learned potential PET-MAD choosing the steps, 6 runs (144 atoms): 78 to 122 s each on 16 vCPUs (AMD EPYC).", "r²SCAN+rVV10 single point in our DFT code, with a search for lower electronic states, 24 runs (144 atoms): 195 to 1,169 s each on 16 vCPUs (AMD EPYC, Intel Xeon).", "search for the step's paths with the learned potential PET-MAD and D3(BJ) (144 atoms): 3,915 s on 16 vCPUs (AMD EPYC).", "r²SCAN+rVV10 search for saddles and their ends in our DFT code, with the learned potential PET-MAD choosing the steps, 2 runs (144 atoms): 7,907 to 24,245 s each on 16 vCPUs (AMD EPYC).", "rev-vdW-DF2 single point in our DFT code, with a search for lower electronic states, 2 runs (144 atoms): 211 to 236 s each on 16 vCPUs (AMD EPYC).", "RPBE single point in our DFT code, with a search for lower electronic states, 2 runs (144 atoms): 150 to 161 s each on 16 vCPUs (AMD EPYC).", "HSE06-D3(BJ) single point in our DFT code, with a search for lower electronic states, 2 runs (144 atoms): 30 to 34 s each on one H200.", "rev-vdW-DF2 single points on 5 structures in our DFT code, with a search for lower electronic states (144 atoms): 1,590 s on 16 vCPUs (AMD EPYC).", "RPBE single points on 5 structures in our DFT code, with a search for lower electronic states (144 atoms): 2,224 s on 16 vCPUs (AMD EPYC).", "HSE06-D3(BJ) single points on 5 structures in our DFT code, with a search for lower electronic states (144 atoms): 220 s on one H200.", "r²SCAN+rVV10 force constants by finite differences in our DFT code, 6 runs (144 atoms): 1,083 to 8,178 s each on 16 vCPUs (AMD EPYC)."]}